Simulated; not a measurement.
{"formula": "Pd2Pt2Cu3", "space_group": "C2/m", "property": "Bader charges", "method": {"name": "r²SCAN, with Bader's analysis of the density", "program": "our DFT code", "known_error": "In our tests on over 100 crystals, our DFT code's and VASP's mean charges of an element differed by 0.01 e in the median, and by about 0.3 e at most, in perchlorates, where our DFT code's match a calculation with all the electrons."}, "notes": ["A Bader charge is not an oxidation state: in a salt it's usually smaller, and in an alloy it also counts how the atoms share the space.", "Our own script averages the atoms' charges, and gives any maximum of the density on a bond between two like atoms of a non-metal or metalloid to those atoms.", "Electrons between the atoms, as in an electride, count as an atom's unless the density has a maximum there.", "The values leave out spin–orbit coupling."], "structure": {"cell": {"a": 8.516, "b": 3.84, "c": 5.888, "beta": 97.35}, "sites": [["Pd", "4i", 0.1449, 0, 0.4215], ["Pt", "4i", 0.4317, 0, 0.2656], ["Cu", "2a", 0, 0, 0], ["Cu", "4i", 0.2784, 0, 0.8613]], "relaxed_in": "r²SCAN", "starting_structure": "a calculated one from the Alexandria database"}, "values": {"mean_charges_e": {"Pd": -0.02, "Pt": -0.43, "Cu": 0.31}, "mean_basin_volumes_Å3": {"Pd": 14.4, "Pt": 17.2, "Cu": 10.7}}, "ground_state": {"method": "r²SCAN", "program": "our DFT code", "energy_above_hull_meV_per_atom": 35, "magnetic_order": "none"}, "run_times": {"this_property": ["Our DFT code, r²SCAN single point with Bader charges (7 atoms, 980 k-points): 25 s on 16 vCPUs (Intel Xeon)."]}}